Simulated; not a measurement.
{"formula": "ZnSnGe2O6", "space_group": "C2/c", "property": "lattice thermal conductivity", "of": {"temperature_K": 600}, "method": {"name": "the phonons' Boltzmann equation with three-phonon, four-phonon and isotope scattering, and wave-like tunnelling between branches, on forces from r²SCAN", "program": "The DFT code, phono3py 4.13 and FourPhonon 1.3, with our own scripts for the force constants", "known_error": "In our tests near 300 K, some in PBEsol, crystals that were too anharmonic for this method or had imaginary modes came out at 0.3 to 4 times the measured value."}, "notes": ["The crystal is taken as perfectly ordered, and any mixing of its elements on one kind of site, as in a solid solution, would usually lower the conductivity, and greatly if their masses differ widely.", "An element's sites are numbered in the order in which the structure lists them.", "Wavevectors q are in the reciprocal axes of the conventional cell.", "The values leave out spin–orbit coupling.", "The remaining notes are on the crystal's structure and ground state.", "The gap in r²SCAN is typically 20 to 30% too narrow, by our tests."], "caution": "Some of these results are doubtful; see the notes after them.", "structure": {"cell": {"a": 10.975, "b": 10.088, "c": 5.618, "beta": 109.67}, "sites": [["Zn", "4e", 0, 0.2184, 0.25], ["Sn", "4e", 0, 0.6465, 0.25], ["Ge", "8f", 0.2248, 0.0963, 0.7035], ["O", "8f", 0.0856, 0.1956, 0.61], ["O", "8f", 0.1366, 0.3129, 0.1521], ["O", "8f", 0.211, 0.0338, 0.4006]], "relaxed_in": "r²SCAN", "starting_structure": "a calculated one from the Alexandria database"}, "values": {"conductivity_W_per_m_K": null}, "ground_state": {"method": "r²SCAN", "program": "dft", "energy_above_hull_meV_per_atom": 106, "magnetic_order": "none"}, "notes_on_the_results": {"notes": ["The conductivity isn't settled, since at 600 K the calculated widths of its phonons are on average 17.2% of their frequencies, counting none as over 100%, and we trust this perturbation theory only up to 8%. Without four-phonon scattering, whose calculated rates are unsure once they are so high, the mean width would be 8.9%. The fitted force constants give no imaginary phonon.", "The solution itself came to 1.01 W/(m K), as a mean over directions. That and the figures below may be far off, and count as no values. In our tests, crystals that were too anharmonic mostly came out at 0.4 to 0.9 times their measured conductivities, but CuI at 4 times. The force constants were fitted to the forces in 70 randomly displaced supercells, with Born charges found by perturbation theory with r²SCAN.", "By direction, the solution came to 0.96 W/(m K) along a, 0.70 along b and 1.29 along c, and its principal values are 0.70, 0.95 and 1.37. The lowest lies along b.", "The heat capacity is 2.60 MJ/(m³ K). In displacements as large as classical thermal motion's, the cubic forces are 23% of the harmonic ones. The strongest bonds set that figure, which says little of a loosely held atom. Over all the modes, most of which carry little heat, the phonons' widths are on average 17.2% of their frequencies, and would be 8.9% without four-phonon scattering. Four-phonon collisions make 46% of the scattering of those that carry the heat.", "Half of the heat is carried by phonons below 95 cm⁻¹, and nine tenths below 551, in a spectrum that reaches 942 and whose widest gap runs from 562 to 723. Half is carried by free paths of over 0.50 nm, in modes that hold 6.1% of the heat capacity. Half is carried by phonons that are faster than 1.8 km/s, and half by those that live longer than 0.30 ps. These medians follow whichever modes still carry the heat, so more scattering can raise them.", "By frequency, in steps of 100 cm⁻¹ from zero, the shares of the heat are 51, 19, 10, 6, 2, 3, 0, 3 and 6%, with 1% above 900. By branch, counted from the lowest at each wavevector, the first 6 carry 16, 14, 5, 4, 5 and 2%, and the other 54 together 55%.", "These are the 8 modes with the largest shares of the heat on this mesh of 350 wavevectors, each with its number of equivalent wavevectors, its frequency, speed and lifetime, and their joint share: branch 2 at q = (0, 1/5, 0), ×2, 14 cm⁻¹, 1.9 km/s, 12 ps, 2.0%; branch 1 at q = (1/5, 1/5, 0), ×4, 16 cm⁻¹, 1.8 km/s, 7.7 ps, 1.9%; branch 2 at q = (1/5, 0, 0), ×2, 18 cm⁻¹, 2.7 km/s, 5.9 ps, 1.9%; branch 1 at q = (1/5, 0, 0), ×2, 14 cm⁻¹, 2.2 km/s, 9.1 ps, 1.9%; branch 2 at q = (0, 1/5, 1/7), ×4, 28 cm⁻¹, 2.4 km/s, 3.1 ps, 1.6%; branch 2 at q = (1/5, 1/5, 0), ×4, 24 cm⁻¹, 2.6 km/s, 3.1 ps, 1.6%; branch 1 at q = (0, 0, 1/7), ×2, 17 cm⁻¹, 2.3 km/s, 4.5 ps, 1.4%; branch 5 at q = (0, 0, 1/7), ×2, 52 cm⁻¹, 5.6 km/s, 0.70 ps, 1.3%. The modes nearest Γ also stand for the longer waves that the mesh misses, so their shares, and those of the lowest frequencies, depend on the mesh. The four-phonon rates are sampled at random, so the lifetime and share of a mode that is scattered mostly that way can be far off.", "It would be 41% higher without four-phonon scattering, the same with one isotope of each element, and the same by relaxation times, which treat every collision as resisting the flow. Tunnelling between modes gives 71% of it, or 0.72 W/(m K), which is left out of the shares of the heat above. Our own correction for the longest sound waves, which phono3py's mesh samples poorly, gives 3% of the conductivity. In grains of 100 nm, whose walls scatter every phonon, it is 1.00 W/(m K), or 99% as much. That includes 0.72 W/(m K) of tunnelling, which was calculated again with the walls' scattering added to the modes' widths. Of the heat in those grains, tunnelling aside, half is carried below 100 cm⁻¹ and nine tenths below 730, and the lowest three branches carry 32%. With tunnelling, the conductivity within such a grain is 0.95 W/(m K) along a, 0.70 along b and 1.28 along c. Tunnelling isn't calculated again for the mean values without four-phonon scattering and with one isotope of each element, but is held at 0.72 W/(m K).", "By the fitted force constants, the lowest optical mode at Γ is 24 cm⁻¹, with 47% of its kinetic energy on O (29% on O3 and 11% on O1), 26% on Sn and 19% on Ge; and the lowest mode of the waves that double the cell, at q = (1/2, 1/2, 0), is 27 cm⁻¹, with 33% of its kinetic energy on Ge, 30% on Sn and 29% on O (18% on O3). Under 40 cm⁻¹ the fit can be off by tens of cm⁻¹, and can hide a weak instability. A mode can be low because its atoms are heavy, so these shares needn't show which atom is held most loosely.", "At 600 K its phonons are strongly damped. Heat then also shifts their frequencies, which is left out, and can change the value by a third or more.", "A separate calculation of its harmonic spectrum, by frozen waves, found no imaginary mode at its own wavevectors.", "The remaining notes are on the crystal's structure and ground state.", "Learned potentials relaxed some other structures of this formula and put them higher, and DFT didn't calculate them, so one may still be lower."]}, "run_times": {"this_property": ["Drawing of randomly displaced supercells: 2 s on 4 vCPUs (AMD EPYC).", "r²SCAN single point, 70 runs: from 6 s (100 atoms, 2 k-points) to 72 s (100 atoms, 2×2×2 k-mesh) on 16 vCPUs, summing to 15 min.", "r²SCAN single point, 4 runs (60 atoms, 4 k-points): 20 to 31 s each on 4 vCPUs (Intel Xeon), summing to 1.8 min.", "r²SCAN DFPT permittivity and Born charges with their ground state (20 atoms, 60 k-points, further k-points of its own for the field's response): 79 s on 16 vCPUs (Intel Xeon).", "phono3py and FourPhonon, phonon Boltzmann transport with three-phonon scattering and randomly sampled four-phonon processes, after a fit of force constants to given forces (20 atoms, 350 three-phonon q-points): 6.2 min on 16 vCPUs (AMD EPYC).", "Together these used 6.0 vCPU-hours."]}}